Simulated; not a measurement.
{"formula": "SmMn6Ge6", "space_group": "P6/mmm", "property": "electric field gradients and quadrupole couplings", "method": {"name": "r²SCAN", "program": "our DFT code", "known_error": "In our tests on 74 crystals, none a known magnet or with a U, 83 quadrupole couplings lay typically 10% from the measured ones, but small ones can be far off, and in four salts with nearly degenerate d orbitals Fe's Mössbauer splittings were mostly 1.6 to 3 times too large."}, "notes": ["The gradients are for atoms at rest. Vzz is the tensor's principal value of largest size. A coupling is the size of eQVzz/h, for the isotope's tabulated quadrupole moment Q (Stone, IAEA, INDC(NDS)-0833, 2021). A site's number counts its element's sites in the structure's order.", "The gradients are those of the magnetic state, whose order, uneven filling of the orbitals or slight distortion can give a site a gradient or an asymmetry that the structure's symmetry forbids. Where it makes a site's atoms differ, the largest is given. An NQR line leaves out the hyperfine field of that order, which would split it.", "In our tests on five metals of lanthanides with 4f in the core, each relaxed in both codes, our DFT code's and VASP's gradients at atoms other than the lanthanide and Pt differed by up to a quarter, and small ones and their asymmetries by more.", "Any hyperfine field from the 4f moments of Sm is left out.", "The remaining notes are on the crystal's structure and ground state.", "Sm is calculated as trivalent, with its 4f electrons held in the core, so their moment and levels are left out. Its PAW file is pslibrary's, regenerated with an added f projector that was set by agreement with VASP.", "r²SCAN can give a metal moments that are too large, or that the real one lacks, and can choose the wrong order."], "caution": "Some of these results are doubtful; see the notes after them.", "values": {"sites": {"Sm": {"Vzz_1e21_V_per_m2": null}, "Mn": {"Vzz_1e21_V_per_m2": -3.93, "asymmetry": 0.72, "Vzz_axis": "at right angles to c", "isotope": "55Mn", "quadrupole_coupling_size_MHz": 31.4, "highest_NQR_line_MHz": 8.69}, "Ge1": {"Vzz_1e21_V_per_m2": -8.51, "asymmetry": 0.0, "isotope": "73Ge", "quadrupole_coupling_size_MHz": 40.3, "highest_NQR_line_MHz": 6.72}, "Ge2": {"Vzz_1e21_V_per_m2": -17.2, "asymmetry": 0.0, "isotope": "73Ge", "quadrupole_coupling_size_MHz": 81.5, "highest_NQR_line_MHz": 13.6}, "Ge3": {"Vzz_1e21_V_per_m2": -5.68, "asymmetry": 0.0, "isotope": "73Ge", "quadrupole_coupling_size_MHz": 26.9, "highest_NQR_line_MHz": 4.49}}}, "structure": {"cell": {"a": 5.208, "c": 8.175}, "sites": [["Sm", "1a", 0, 0, 0], ["Mn", "6i", 0.5, 0, 0.2525], ["Ge", "2c", "1/3", "2/3", 0], ["Ge", "2d", "1/3", "2/3", 0.5], ["Ge", "2e", 0, 0, 0.3463]], "relaxed_in": "r²SCAN", "starting_structure": "a calculated one from the Materials Project"}, "ground_state": {"method": "r²SCAN", "program": "our DFT code", "energy_above_hull_meV_per_atom": 65, "magnetic_order_without_4f_moments": "antiferromagnetic"}, "notes_on_the_results": {"notes": ["In 10²¹ V/m², Vzz comes out as −1.28 (asymmetry 0.00) at Sm. That isn't given as a value, since the 4f electrons are frozen as a round shell, which leaves out their own gradient.", "By Löwdin's projections, Mn's d orbitals hold 5.88 electrons, and dxy + dx²−y² − (dxz + dyz)/2 − dz² is −0.07, with z along the axis of Vzz. These counts move charge from anions to cations, so they compare only between sites with like neighbours, and to about 0.03 electron. A positive imbalance makes Vzz more positive, but uneven p orbitals, which aren't counted, often outweigh it.", "At Ge1, Ge2 and Ge3, a coarser mesh of k-points may change the gradient by up to a quarter, or by 0.04 × 10²¹ V/m² where it is small."]}, "run_times": {"this_property": ["Our DFT code, r²SCAN single point with electric field gradients, 2 runs (26 atoms, spin-polarised): 22 s (192 k-points) and 32 s (400 k-points) on 16 vCPUs (AMD EPYC).", "Our DFT code, r²SCAN single point (26 atoms, 300 k-points, spin-polarised): 41 s on 16 vCPUs (AMD EPYC).", "Together these used 25 vCPU-minutes."]}}